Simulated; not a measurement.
{"kind": "a ferroelectric domain wall's energy and its barrier to moving", "material": "GaN", "phase": "wurtzite (P6₃mc), whose non-polar parent has flat hexagonal layers. That phase is assumed, and needn't be the stable one, nor switch in practice", "condition": "on its own relaxed lattice", "wall": "180° wall on (11-20), the armchair inversion boundary", "method": "Plane-wave PAW DFT at 0 K, with no applied field and no zero-point energy, in our DFT code, whose builds are named with the runs below. The main method is r²SCAN+rVV10, on whose forces the structures were relaxed. The periodic cell has 60 sites and two walls, and is 24 Å long. Its first two vectors are the single domain's, and its third was free. The two domains were joined at a plane and relaxed, from 3 starts. The learned potential PET-MAD then relaxed 15 shaken or shifted copies of one wall, and found no other low form that passed our tests. The step is a climbing elastic band of 7 images, on which one wall moves by 1.59 Å to its next like place, everywhere at once. PET-MAD relaxed 4 starting paths, and DFT 2 of them, with steps that the potential proposed. All that was done again in r²SCAN and PBEsol, each from its own relaxed crystal. The values in LDA and HSE06 are single points on the main method's structures, stretched to each one's own lattice, which tend to agree better than separate relaxations would. Our DFT code's energies are on a 4×4×1 k-mesh through Γ, where the relaxations had it shifted, at a cutoff of 540 eV (510 in HSE06). Its search for lower electronic states was on for each of those points, which were closed shells, without spin. A real wall moves far more easily, by small nuclei and with the help of heat.", "numerical_checks": "In a few early wurtzites and PbTiO₃, VASP's wall energies and barriers on the same structures lay within 3% of these. In 19 walls a search three times as wide changed no energy by over 0.1%, and lowered no barrier by over 3.4 mJ/m² (7%). In short cells of 17 wurtzites and PbTiO₃ the RPA's wall energies lay 3 to 14% over r²SCAN's, and its barriers within 9%. In AgI, CuI and CuBr its energies were 25 to 290% higher, and its barriers up to 41%. In nine fluorites its energies lay within 3%, but for the Pbca wall's, which were about 10 mJ/m² (35 to 71%) lower, and its barriers were up to 54% higher. In longer cells GaN's values moved by under 1%, and the energy and barrier of PbTiO₃'s 90° wall by 1.5 and 11%.", "series": ["Domain walls in GaN, on its own relaxed lattice, changing the wall", "The 180° wall on (11-20), the armchair inversion boundary, in bulk GaN that is strained across its polar axis, changing the biaxial strain", "The 180° wall on (11-20), the armchair inversion boundary, in crystals of the wurtzite family on their own lattices, changing the crystal"], "lab_check": "No measured barrier or binding energy was found, nor any directly measured wall energy, so those are unchecked. The main method met five of six marks on walls' structure and gap, which were set beforehand. At GaN's (10-10) wall one domain's Ga layers lie 7.5 pm along c from the other's N layers, against a measured 8 ± 1 (7% less), and the wall expands by 4.7 pm, against 0 ± 4, which is the miss (1.7% of the planes' spacing; Labat et al., doi:10.1021/acsnano.5b03857). That plane is lower than (11-20), as is seen. The gap there is unchanged within 0.4%, where luminescence suggests a fall of 0.55% (arXiv:1607.04036). That met its mark only barely, so small changes of a gap shouldn't be trusted. In GaN with 31% Sc, the steps between facing columns are 2% larger for the metals, and 15% smaller for N, than those imaged in a film that its authors modelled at that share (arXiv:2312.08645).", "wall_energy_mJ_per_m2": {"r²SCAN+rVV10": 398.5, "r²SCAN": 374.6, "PBEsol": 371.5, "LDA": 405.1, "HSE06": 362.2}, "barrier_to_one_step_mJ_per_m2": {"r²SCAN+rVV10": 317.5, "r²SCAN": 315.4, "PBEsol": 304.1, "LDA": 323.9, "HSE06": 316.7}, "agreement": "The methods agree on the sign of the wall's energy, and span 11% of the largest value. The methods agree on the sign of the barrier, and span 6% of the largest value.", "frame": "The wall lies in the xy plane, with the domain A above it and B below, and a step moves it upwards, so that B grows. From the non-polar parent, A's cations are shifted against its anions towards +x, and B's towards −x, and at a 90° wall both towards +z as well. A row is a line of atoms along x.", "in_r²SCAN+rVV10": {"single_domain": {"lattice_Å": {"a": 3.177, "c": 5.174}, "change_of_polarisation_as_the_wall_passes_by_Berry_phases_µC_per_cm2": 268.4}, "expansion_across_the_wall_pm": 6, "offset_of_A's_cation_lattice_from_B's_along_x_and_y_pm": [72, 0], "rows_across_the_wall": {"columns": "element, height above the wall (Å), shift along x (Å) from the middle of its three anions in the basal plane and the two along c", "rows": ["Ga -5.6 -0.637", "Ga -5.6 -0.637", "Ga -4.0 -0.640", "Ga -4.0 -0.640", "Ga -2.4 -0.641", "Ga -2.4 -0.641", "Ga -0.8 -0.504", "Ga -0.8 -0.504", "Ga 0.8 0.504", "Ga 0.8 0.504", "Ga 2.4 0.642", "Ga 2.4 0.642", "Ga 4.0 0.640", "Ga 4.0 0.640", "Ga 5.6 0.638", "Ga 5.6 0.638"]}, "bonds_and_charges": {"about": "An ion's neighbours are the counter-ions within 1.27 times the mean of its three shortest bonds.", "in_a_domain": {"Ga": {"ions_by_number_of_neighbours": {"4": 2}, "shortest_mean_longest_bond_Å": [1.942, 1.944, 1.949], "least_and_most_Bader_charge": [1.67, 1.67]}, "N": {"least_and_most_Bader_charge": [-1.67, -1.67]}}, "within_2.9_Å_of_the_wall": {"Ga": {"ions_by_number_of_neighbours": {"4": 8}, "shortest_mean_longest_bond_Å": [1.905, 1.938, 1.977], "least_and_most_Bader_charge": [1.67, 1.68]}, "N": {"least_and_most_Bader_charge": [-1.68, -1.67]}}, "the_same_at_the_top_of_the_step": {"Ga": {"ions_by_number_of_neighbours": {"3": 1, "4": 5}, "shortest_mean_longest_bond_Å": [1.886, 1.931, 2.047], "least_and_most_Bader_charge": [1.65, 1.69]}, "N": {"least_and_most_Bader_charge": [-1.7, -1.67]}}}, "step": {"wall's_area_in_the_cell_Å2": 28.5, "images'_energies_meV": [0, 125, 417, 564, 481, 564, 418, 122, 0], "share_of_the_step's_dipole_by_formal_charges": [0.0, 0.09, 0.2, 0.34, 0.5, 0.66, 0.8, 0.91, 1.0], "furthest_move": "Ga, by 0.68 Å", "order": "The cell's 2 moving rows go one after another.", "field_that_would_tilt_every_image_below_the_start_to_first_order_MV_per_cm": 27.0}}, "in_r²SCAN": {"lattice_Å": {"a": 3.184, "c": 5.185}, "change_of_polarisation_as_the_wall_passes_by_Berry_phases_µC_per_cm2": 267.2}, "in_PBEsol": {"lattice_Å": {"a": 3.183, "c": 5.185}, "change_of_polarisation_as_the_wall_passes_by_Berry_phases_µC_per_cm2": 267.6}, "band_edges": {"about": "On the k-mesh, with the potentials lined up in the middles of the domains.", "r²SCAN+rVV10": {"gap_of_a_single_domain_eV": 2.369, "gap_of_the_cell_with_walls_eV": 2.383, "shifts_of_its_valence_and_conduction_edges_eV": [0.03, 0.04]}, "HSE06": {"gap_of_a_single_domain_eV": 3.221, "gap_of_the_cell_with_walls_eV": 3.231, "shifts_of_its_valence_and_conduction_edges_eV": [0.03, 0.04]}}, "structure_in_r²SCAN+rVV10": {"about": "The atoms within 5.5 Å of the plane where the domains were joined, in Å.", "cell": [[5.174, 0.0, 0.0], [0.0, 5.503, 0.0], [0.001, 2.75, 23.939]], "atoms": ["Ga -0.365 1.745 -3.997", "Ga 2.222 3.576 -3.997", "N 0.274 3.578 -3.995", "N 2.861 1.743 -3.995", "Ga -0.366 4.498 -2.404", "Ga 2.221 0.823 -2.403", "N 0.279 0.822 -2.410", "N 2.866 4.500 -2.410", "Ga -0.343 1.767 -0.848", "Ga 2.244 3.554 -0.847", "N 0.268 3.572 -0.842", "N 2.855 1.750 -0.842", "Ga 0.334 4.519 0.856", "Ga 2.921 0.803 0.855", "N -0.276 0.821 0.850", "N 2.311 4.501 0.850", "Ga 0.357 1.747 2.411", "Ga 2.945 3.574 2.411", "N -0.288 3.573 2.417", "N 2.300 1.748 2.417", "Ga 0.356 4.496 4.005", "Ga 2.943 0.825 4.005", "N -0.283 0.827 4.002", "N 2.305 4.494 4.002"]}, "run_times": ["r²SCAN+rVV10 relaxation of the unit cell in our DFT code, with starts or steps proposed by the learned potential PET-MAD, and its Berry phases (4 atoms): 25 s on 8 vCPUs (AMD EPYC).", "r²SCAN+rVV10 relaxations and elastic bands of a clean wall in our DFT code, with starts or steps proposed by the learned potential PET-MAD (60 atoms): 821 s on 8 vCPUs (AMD EPYC).", "r²SCAN+rVV10 single points in our DFT code, with a search for lower electronic states (60 atoms): 89 s on 8 vCPUs (AMD EPYC).", "LDA relaxation of the unit cell in our DFT code, with starts or steps proposed by the learned potential PET-MAD, and its Berry phases (4 atoms): 28 s on 8 vCPUs (AMD EPYC).", "LDA single points in our DFT code, with a search for lower electronic states (60 atoms): 42 s on 8 vCPUs (AMD EPYC).", "HSE06 relaxation of the unit cell in our DFT code, with starts or steps proposed by the learned potential PET-MAD (4 atoms): 28 s on 8 vCPUs (AMD EPYC).", "HSE06 single points in our DFT code, with a search for lower electronic states (60 atoms): 42 s on one H200.", "r²SCAN relaxation of the unit cell in our DFT code, with starts or steps proposed by the learned potential PET-MAD, and its Berry phases (4 atoms): 25 s on 8 vCPUs (AMD EPYC).", "r²SCAN relaxations and elastic bands of a clean wall in our DFT code, with starts or steps proposed by the learned potential PET-MAD (60 atoms): 753 s on 8 vCPUs (AMD EPYC).", "r²SCAN single points in our DFT code, with a search for lower electronic states (60 atoms): 73 s on 8 vCPUs (AMD EPYC).", "PBEsol relaxation of the unit cell in our DFT code, with starts or steps proposed by the learned potential PET-MAD, and its Berry phases (4 atoms): 22 s on 8 vCPUs (AMD EPYC).", "PBEsol relaxations and elastic bands of a clean wall in our DFT code, with starts or steps proposed by the learned potential PET-MAD (60 atoms): 699 s on 8 vCPUs (AMD EPYC).", "PBEsol single points in our DFT code, with a search for lower electronic states (60 atoms): 43 s on 8 vCPUs (AMD EPYC)."]}